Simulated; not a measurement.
{"formula": "KBiS2", "space_group": "R-3m", "property": "point defect", "of": {"defect": "S vacancy"}, "method": {"name": "DD-RSH-CAM supercell at one k-point, with the atoms held where r²SCAN+rVV10 left them after a search in PBEsol, and corrected for its size", "program": "VASP 6.6.1, with our DFT code for the band gap and the permittivities, and pydefect 0.10.1 for the correction", "known_error": "Seven anion vacancies' levels were 0.2 eV from measured ones on average."}, "notes": ["Charges from +2 to 0 were calculated, in a supercell of 48 atoms whose images lie 11.3 Å apart. There, at one mean-value k-point, away from Γ, VASP relaxed six defect structures with PBEsol, and then, with r²SCAN+rVV10, the best at each charge that the defect held. A relaxation stops, often at its first step in the second functional, once it is predicted to gain under 4 meV more in the first or 8 meV in the second, and that gain is counted. One that runs out of steps may have up to 50 meV left. The size correction (after Kumagai and Oba) uses a static permittivity of 8 to 60 by axis.", "The remaining notes are on the crystal's structure and ground state.", "Without spin–orbit coupling, the gap in r²SCAN+rVV10 of a compound of Pb, Bi or Po can be far wider than the real one, as it is in PbTe and Bi₂Te₃.", "With spin–orbit coupling a gap in r²SCAN+rVV10 is usually too narrow, so it needn't be nearer the real one than the gap without."], "caution": "Some of these results are doubtful; see the notes after them.", "values": {"host_band_gap_eV": 2.36, "stable_charges": [2, 0], "further_charges_may_be_stable": true, "transition_levels": [{"charges": "+2/0", "above_valence_band_eV": 1.73, "below_conduction_band_eV": 0.63}]}, "structure": {"cell": {"a": 4.105, "c": 22.032}, "sites": [["K", "3a", 0, 0, 0], ["Bi", "3b", 0, 0, 0.5], ["S", "6c", 0, 0, 0.2382]], "relaxed_in": "r²SCAN+rVV10", "starting_structure": "a measured one from the Crystallography Open Database"}, "ground_state": {"method": "r²SCAN+rVV10", "program": "our DFT code", "energy_above_hull_meV_per_atom": 0, "magnetic_order": "none"}, "notes_on_the_results": {"notes": ["VASP then ran DD-RSH-CAM on three of the defect's structures and on the perfect cell, with the atoms held. Those are the states that were stable in r²SCAN or might become so, and the hybrid hasn't tested any other charge. The valence-band top is the perfect cell's highest level, moved by r²SCAN's step from its k-point to the true top, and the gap of 2.4 eV is DD-RSH-CAM's by our DFT code. These values leave out spin–orbit coupling, which narrows the ground state's gap by 0.55 eV. DD-RSH-CAM's share of exact exchange falls from 100% at short range to 14% at long range, which is the inverse of the crystal's electronic permittivity, and is half way between at 0.4 Å.", "As the Fermi level rises through the gap, the defect's charge goes from +2 to 0. (+2/0) lies 1.73 eV above the valence-band top and 0.63 eV below the conduction-band bottom. It takes more than one electron at once, but there the charge +1 lies 0.06 eV higher, so near that a negative U isn't shown. No negative state was found to be stable in the gap.", "Counting from the valence-band top, the study from r²SCAN+rVV10's energies, in HSE06's gap of 2.1 eV, has (+2/0) at 1.41 eV. That puts (+2/0) 0.73 eV below HSE06's conduction-band bottom.", "At a charge of +2, its 3 nearest Bi (at first 2.85 Å away) move about 0.15 Å outwards, and its 3 nearest K (at first 3.16 Å away) move about 0.1 Å outwards. At a charge of 0, its 3 nearest Bi (at first 2.85 Å away) move about 0.15 Å inwards, and its 3 nearest K (at first 3.16 Å away) move about 0.05 Å outwards.", "No run was made at a negative charge, since the search stops where PBEsol shows no level of the defect's own for more electrons, so such a state isn't ruled out.", "The remaining notes are on the crystal's structure and ground state.", "Learned potentials relaxed some other structures of this formula and put them higher, and DFT didn't calculate them, so one may still be lower."]}, "run_times": {"this_property": ["Our DFT code, r²SCAN DFPT permittivity and Born charges with their ground state (4 atoms, 196 k-points, further k-points of its own for the field's response): 22 s on 4 vCPUs (AMD EPYC).", "Our DFT code, RPA@r²SCAN dielectric matrix at one q-point with its ground state (4 atoms, 4 k-points, 962 empty bands, 150 eV screening cutoff): 5 s on 16 vCPUs (AMD EPYC).", "Our DFT code, DD-RSH-CAM single point (4 atoms, 100 k-points): 14 s on 16 vCPUs (AMD EPYC).", "Our DFT code, DD-RSH-CAM's screened stand-in single point with band energies (4 atoms, 100 k-points, bands at 5 k-points): 40 s on 16 vCPUs (AMD EPYC).", "Our DFT code, r²SCAN single point, 2 runs (4 atoms): 4 s (100 k-points) and 6 s (392 k-points) on 4 vCPUs (AMD EPYC).", "Our DFT code, r²SCAN single point with band energies, 4 runs (4 atoms, 100 k-points): from 4 s (bands at 15 k-points) to 7 s (bands at 69 k-points) on 4 vCPUs (AMD EPYC), summing to 22 s.", "Our DFT code, HSE06 single point with band energies (4 atoms, 100 k-points, bands at 5 k-points): 34 s on 16 vCPUs (AMD EPYC).", "Our DFT code, r²SCAN single point with band energies (4 atoms, 196 k-points, bands at 4 k-points): 7 s on 4 vCPUs (AMD EPYC).", "Our DFT code, r²SCAN DFPT Γ-point phonons, permittivity and Born charges with their ground state (4 atoms, 196 k-points, further k-points of its own for the field's response): 22 s on 4 vCPUs (AMD EPYC).", "Our DFT code, r²SCAN DFPT Γ-point phonons with their ground state (4 atoms, 578 k-points): 13 s on 16 vCPUs (AMD EPYC).", "pydefect, finite-size charge corrections, 8 runs: 2 to 3 s each on 4 vCPUs, summing to 18 s.", "Its runs, timed or not, include those on the perfect crystal, and the semilocal search for the defect's structures."]}}